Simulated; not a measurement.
{"title": "SiH₃CH₃(g) → SiH₂CH₃* + H*, at the two atoms of one dimer (bare Si and bare Si) on Ge(001)-2×1, with its top layer of Si", "sort": "dissociative adsorption", "process": "epitaxy on Ge from the vapour, or its doping, pretreatment or contamination", "equation": "SiH₃CH₃(g) → SiH₂CH₃* + H*", "surface": "Ge(001)-2×1, with its top layer of Si: rows of dimers, eight to a cell. It is clean. The site is the two atoms of one dimer (Si and Si), which are bare. In the equation, * marks a group on the surface.", "molecules": ["methylsilane"], "series": [{"series": "dissociative adsorption, as the top layers change (reaction: SiH₃CH₃(g) → SiH₂CH₃* + H*; crystal: Ge; face: (001)-2×1; cover of the other sites: none; site: the two atoms of one dimer)", "what_changes": "the top layers", "here": "with its top layer of Si, at the two atoms of one dimer (bare Si and bare Si)"}, {"series": "dissociative adsorption, as the reaction changes (crystal: Ge; face: (001)-2×1; cover of the other sites: none; top layers: with its top layer of Si; at the two atoms of one dimer (bare Si and bare Si))", "what_changes": "the reaction", "here": "SiH₃CH₃(g) → SiH₂CH₃* + H*"}], "method": {"slab": "The slab has 7 atomic layers, and was built at the bulk's r²SCAN+rVV10 lattice constants. Its lowest two layers are held, as is the underside's ending of H. The top's reconstruction and cover were chosen, and weren't tested against others. For this record DFT relaxed all but the 64 held atoms of the slab's 144 (Ge₉₆Si₁₆H₃₂), in a periodic cell of 16.00 by 16.00 Å at 90° (2.56 nm²) that is 27.5 Å high.", "dft": "Plane-wave PAW DFT in our DFT code, with a cutoff of 510 eV (around which the plane waves fade out), the single k-point (0.25, 0.25), Gaussian smearing of 0.02 eV and a dipole correction. Each gas is one molecule in a box, at the same cutoff. Structures were converged on r²SCAN+rVV10's own forces, to 0.03 eV/Å unless a doubt says otherwise, by our optimiser, in which a learned potential only chooses the next point. Each energy is then a single point with a search for lower electronic states, magnetic ones included. The values in HSE06-D3(BJ), rev-vdW-DF2 and RPBE are such single points on r²SCAN+rVV10's structures, and not those methods' own minima or saddles. RPBE has no dispersion term, so can put a state that dispersion binds, as it does a large adsorbed molecule, far too high.", "search": "Paths were searched with the potential PET-MAD (PET-MAD-S 1.6, learned from r²SCAN without spin), with D3(BJ) added. From 2 choices of reacting atoms it relaxed 221 poses with the bonds half made, tried to climb from 38 of them to saddles, and drove the bonds from 20 other starts, and found 11 paths, repeats included. Some of those tries were on this slab with its other bare atoms of group IV capped by H, since the potential can let them catch the fragments. A saddle from there was only a first guess on the bare slab. 3 of the lowest paths were then tried in DFT. The record gives one that runs downhill from the gas if there is one, and otherwise the lowest, preferring those without side reactions. Each saddle has a negative curvature in DFT, and was followed down on both sides. A lower path, or another reaction altogether, may exist. Any barrier between the gas and the path's start wasn't searched for in DFT.", "zero_point_terms": "They are harmonic, from the vibrations of 14 atoms at and around the reacting bonds, with all the others held. Each is for r²SCAN+rVV10's own states, and needn't suit a method whose value is between others.", "warnings": "The optimiser's points go through the program's interface for dynamics, which can warn of a trajectory's energy whenever the search jumps to an unrelated structure. A real change of electronic state at a given structure shows against its single point, and is then listed as a doubt."}, "known_errors": ["This sort of step missed our check against measurements. Against 3 measured activation energies of hydrides' and HCl's sticking on Si(001) and Ge(001), with zero-point terms added and the lowest of our mechanisms for each, r²SCAN+rVV10 was off by 0.33 eV on average (98% of their mean size), and too low in each. On the same structures the error was 0.26 eV (77%) in HSE06-D3(BJ), 0.21 eV (62%) in rev-vdW-DF2, 0.19 eV (57%) in RPBE. An apparent activation energy of sticking is only a rough measure of the saddle's energy from the gas.", "In 94 random steps of this kind, a second search with two to four times the tries found a path more than 0.1 eV lower, or one with no barrier, in 6, where barriers averaged 1.0 eV. Six slower ones hadn't ended, and neither search can find a mechanism that wasn't among its routes.", "On our structures, mostly of non-metals, VASP's single points repeated 133 of r²SCAN+rVV10's barriers to 0.008 eV on average (1% of their mean size), and 159 reaction energies to 0.012 eV (1%). A finer k-mesh moved such values by under 0.01 eV on average (under 1%), and by 0.17 eV at most.", "Energies are electronic ones, extrapolated to no smearing, with no zero-point, thermal or entropy terms and no spin–orbit coupling. They hold for this slab and coverage, and the slab's size wasn't varied for this case."], "reacting_bonds": {"site_and_mechanism": "SiH₂CH₃ goes to a surface Si atom and H to the other", "bonds_to_form": ["Si145–Si11", "H150–Si12"], "bonds_to_break": ["Si145–H150"]}, "outcome": "One saddle was found on the path.", "values": [{"quantity": "barrier", "definition": "The energy of the saddle less that of the adsorbed complex. The path itself starts 0.05 eV above the latter, and no barrier between those two was calculated.", "eV": {"r²SCAN+rVV10": 0.27, "HSE06-D3(BJ)": 0.31, "rev-vdW-DF2": 0.36, "RPBE": 0.19}, "agreement": "The slab's 3 methods with dispersion span 0.09 eV, or 33% of r²SCAN+rVV10's value.", "zero_point_term_to_add_eV": {"r²SCAN+rVV10": -0.02}}, {"quantity": "saddle's energy from the gas", "definition": "The energy of the saddle less that of the reactants apart. It's negative where the saddle lies below the gas's level.", "eV": {"r²SCAN+rVV10": -0.33, "HSE06-D3(BJ)": -0.4, "rev-vdW-DF2": -0.15, "RPBE": 0.28}, "agreement": "The slab's 3 methods with dispersion agree on the sign, and span 0.25 eV, or 76% of r²SCAN+rVV10's value. RPBE, without dispersion, has the opposite sign to r²SCAN+rVV10.", "zero_point_term_to_add_eV": {"r²SCAN+rVV10": 0.01}}, {"quantity": "reverse barrier", "definition": "The energy of the saddle less that of the path's end.", "eV": {"r²SCAN+rVV10": 2.02, "HSE06-D3(BJ)": 2.0, "rev-vdW-DF2": 1.88, "RPBE": 1.91}, "agreement": "The slab's 3 methods with dispersion span 0.14 eV, or 7% of r²SCAN+rVV10's value.", "zero_point_term_to_add_eV": {"r²SCAN+rVV10": -0.04}}, {"quantity": "largest rise", "definition": "Each method's own largest rise from one state to a later one, between the reactants and the products, among the states that it calculated. In r²SCAN+rVV10 it's from the adsorbed complex to the saddle.", "eV": {"r²SCAN+rVV10": 0.27, "HSE06-D3(BJ)": 0.31, "rev-vdW-DF2": 0.36, "RPBE": 0.28}, "agreement": "The slab's 3 methods with dispersion span 0.09 eV, or 33% of r²SCAN+rVV10's value.", "zero_point_term_to_add_eV": {"r²SCAN+rVV10": -0.02}}, {"quantity": "adsorption energy", "definition": "The energy of the adsorbed complex less that of the reactants apart. It's negative where the gas binds, before it reacts. Only places near the reacting sites were searched.", "eV": {"r²SCAN+rVV10": -0.6, "HSE06-D3(BJ)": -0.71, "rev-vdW-DF2": -0.51, "RPBE": 0.09}, "agreement": "The slab's 3 methods with dispersion agree on the sign, and span 0.20 eV, or 33% of r²SCAN+rVV10's value. RPBE, without dispersion, has the opposite sign to r²SCAN+rVV10.", "zero_point_term_to_add_eV": {"r²SCAN+rVV10": 0.02}}, {"quantity": "reaction energy", "definition": "The energy of the path's end less that of the reactants apart. It's negative where the step releases energy. The product is the minimum in which this path ends, and may not be the lowest.", "eV": {"r²SCAN+rVV10": -2.36, "HSE06-D3(BJ)": -2.41, "rev-vdW-DF2": -2.04, "RPBE": -1.62}, "agreement": "The slab's 3 methods with dispersion agree on the sign, and span 0.37 eV, or 16% of r²SCAN+rVV10's value. RPBE, without dispersion, has the same sign as r²SCAN+rVV10.", "zero_point_term_to_add_eV": {"r²SCAN+rVV10": 0.04}}], "rate_constants": {"about": "log₁₀ of rates in s⁻¹ over one saddle at one site, by harmonic transition-state theory. Each takes its method's energies, and r²SCAN+rVV10's quantum vibrations of the atoms that the zero-point terms cover, with those under 50 cm⁻¹ raised to that. The spread is that of the methods with dispersion. It isn't the whole error, since tunnelling, other paths, anharmonic motion and the other atoms' entropy are left out. None is given where a barrier is too low for the theory, or from a molecule that the method binds by under 3kT. They haven't been checked against measurements, and aren't rates of growth or etching.", "tables": [{"of": "From the gas over the saddle. It's for a free site and an ideal gas at 1 Torr, and holds while adsorbed molecules mostly desorb again. None is given where they would mostly fill the site.", "rates": [{"celsius": 300, "log10_per_second": {"r²SCAN+rVV10": 4.1, "HSE06-D3(BJ)": 4.8, "rev-vdW-DF2": 2.6, "RPBE": -1.3}, "spread_in_decades": 2.2}, {"celsius": 400, "log10_per_second": {"r²SCAN+rVV10": 3.8, "HSE06-D3(BJ)": 4.4, "rev-vdW-DF2": 2.5, "RPBE": -0.8}, "spread_in_decades": 1.9}, {"celsius": 500, "log10_per_second": {"r²SCAN+rVV10": 3.6, "HSE06-D3(BJ)": 4.0, "rev-vdW-DF2": 2.4, "RPBE": -0.4}, "spread_in_decades": 1.6}]}, {"of": "From the adsorbed complex over the saddle. The molecule can desorb instead, so this doesn't rank gases by how readily they react.", "rates": [{"celsius": 300, "log10_per_second": {"r²SCAN+rVV10": 10.1, "HSE06-D3(BJ)": 9.8, "rev-vdW-DF2": 9.3, "RPBE": null}, "spread_in_decades": 0.8}, {"celsius": 400, "log10_per_second": {"r²SCAN+rVV10": 10.4, "HSE06-D3(BJ)": 10.1, "rev-vdW-DF2": 9.8, "RPBE": null}, "spread_in_decades": 0.6}, {"celsius": 500, "log10_per_second": {"r²SCAN+rVV10": 10.7, "HSE06-D3(BJ)": 10.4, "rev-vdW-DF2": 10.1, "RPBE": null}, "spread_in_decades": 0.6}]}, {"of": "Backwards from the path's end over the saddle.", "rates": [{"celsius": 300, "log10_per_second": {"r²SCAN+rVV10": -4.7, "HSE06-D3(BJ)": -4.5, "rev-vdW-DF2": -3.5, "RPBE": -3.7}, "spread_in_decades": 1.2}, {"celsius": 400, "log10_per_second": {"r²SCAN+rVV10": -2.1, "HSE06-D3(BJ)": -2.0, "rev-vdW-DF2": -1.1, "RPBE": -1.2}, "spread_in_decades": 1.0}, {"celsius": 500, "log10_per_second": {"r²SCAN+rVV10": -0.2, "HSE06-D3(BJ)": 0.0, "rev-vdW-DF2": 0.7, "RPBE": 0.6}, "spread_in_decades": 0.9}]}]}, "notes": ["HSE06-D3(BJ)'s values are less sure, since the program warned of the saddle (dispersion reference change)."], "states": {"about": "All of these are r²SCAN+rVV10's, unless a key names another method. An atom's number is its place in the cell, and a bonded neighbour is any atom within about 1.3 times the sum of the covalent radii, which at a saddle can be a mere contact. Energies count from the surface before the step, with any arriving gas far away. An imaginary wavenumber is from DFT's curvature along a direction that the optimiser's model gave, so its size is a lower limit. Stiff vibrations are the harmonic ones above 1300 cm⁻¹, of the atoms around the reacting bonds alone. Bader's charges are left out where their basins were doubtful, and on a slab with covalent bonds between like atoms, where their signs can mislead. Löwdin's are on another scale, and are too positive by the electrons that their orbitals miss, as their mean shows. A slab's gap and edges are those of the whole thin slab at its k-points, surface states and underside included, so they aren't the material's own. Those points omit Γ, so they can overstate even the slab's gap, and serve only to compare states. Where a molecule has no bound empty level, its LUMO is a state of its box. The dipole is the whole cell's, and is positive where its positive end is on top.", "in_order": [{"state": "the surface before the step", "is": "a minimum", "bonded_neighbours_Å": {"Si11": "Si12 2.34, Ge27 2.45, Ge23 2.45", "Si12": "Si11 2.34, Ge24 2.40, Ge28 2.40"}, "loewdin_charges_e": {"Si11": -0.07, "Si12": 0.25, "mean of all atoms": 0.03}, "gap_eV": {"r²SCAN+rVV10": 0.48, "HSE06-D3(BJ)": 0.82}, "band_edges_from_the_vacuum_eV": {"r²SCAN+rVV10": {"highest_filled": -5.23, "lowest_empty": -4.75}, "HSE06-D3(BJ)": {"highest_filled": -5.36, "lowest_empty": -4.54}}, "dipole_e_Å": -0.45}, {"state": "the arriving gas", "is": "a molecule of SiCH₆", "lengths_Å": {"Si145–H150": 1.48}, "stiff_vibrations_per_cm": [1457, 1458, 2216, 2217, 2221, 3039, 3117, 3118], "bonded_neighbours_Å": {"Si145": "H152 1.48, H151 1.48, H150 1.48, C146 1.87", "H150": "Si145 1.48"}, "loewdin_charges_e": {"Si145": 0.74, "H150": -0.1, "mean of all atoms": 0.04}, "homo_lumo_gap_eV": {"r²SCAN+rVV10": 8.06, "HSE06-D3(BJ)": 8.33}}, {"state": "the adsorbed complex", "is": "a minimum off the path, the lowest that was found with the gas whole, which may lie at another site", "energy_eV": -0.6, "lengths_Å": {"Si145–H150": 1.57, "H150–Si12": 1.76, "Si145–Si12": 3.07}, "stiff_vibrations_per_cm": [1429, 1432, 1809, 2239, 2261, 3026, 3104, 3122], "bonded_neighbours_Å": {"Si12": "H150 1.76, Si11 2.42, Ge24 2.42, Ge28 2.43", "Si145": "H151 1.48, H152 1.48, H150 1.57, C146 1.85", "H150": "Si145 1.57, Si12 1.76"}, "loewdin_charges_e": {"Si12": 0.27, "Si145": 0.87, "H150": -0.09, "mean of all atoms": 0.03}, "gap_eV": {"r²SCAN+rVV10": 0.5, "HSE06-D3(BJ)": 0.84}, "dipole_e_Å": -0.03}, {"state": "the path's start", "is": "a minimum", "energy_eV": -0.55, "lengths_Å": {"Si145–Si11": 3.73, "H150–Si12": 1.74, "Si145–H150": 1.57}}, {"state": "the saddle", "is": "a saddle", "energy_eV": -0.33, "lengths_Å": {"Si145–Si11": 2.83, "H150–Si12": 1.6, "Si145–H150": 1.73}, "angles_deg": {"H150–Si145–Si11": 79, "Si145–H150–Si12": 119}, "imaginary_wavenumber_per_cm": 140, "stiff_vibrations_per_cm": [1434, 1449, 1728, 2127, 2218, 3015, 3093, 3135], "bonded_neighbours_Å": {"Si11": "Si12 2.39, Si145 2.83, Ge23 2.45, Ge27 2.45", "Si12": "H150 1.60, Si11 2.39, Si145 2.86, Ge24 2.43, Ge28 2.43", "Si145": "H152 1.48, H151 1.50, H150 1.73, C146 1.86, Si11 2.83, Si12 2.86", "H150": "Si12 1.60, Si145 1.73"}, "loewdin_charges_e": {"Si11": -0.13, "Si12": 0.24, "Si145": 0.81, "H150": -0.05, "mean of all atoms": 0.03}, "gap_eV": {"r²SCAN+rVV10": 0.51, "HSE06-D3(BJ)": 0.86}, "dipole_e_Å": -0.08}, {"state": "the path's end", "is": "a minimum", "energy_eV": -2.36, "lengths_Å": {"Si145–Si11": 2.34, "H150–Si12": 1.49, "Si145–H150": 3.96}, "stiff_vibrations_per_cm": [1448, 1452, 2156, 2174, 2196, 3024, 3103, 3111], "bonded_neighbours_Å": {"Si11": "Si145 2.34, Si12 2.41, Ge23 2.42, Ge27 2.42", "Si12": "H150 1.49, Si11 2.41, Ge28 2.43, Ge24 2.43", "Si145": "H151 1.49, H152 1.49, C146 1.87, Si11 2.34", "H150": "Si12 1.49"}, "loewdin_charges_e": {"Si11": 0.07, "Si12": 0.19, "Si145": 0.61, "H150": -0.04, "mean of all atoms": 0.03}, "gap_eV": {"r²SCAN+rVV10": 0.51, "HSE06-D3(BJ)": 0.85}, "dipole_e_Å": -0.23}]}, "structures": {"about": "Positions in Å of the reacting groups and the atoms that hold them, with the vacuum along +z. The slab is periodic in its plane, so two bonded atoms may be printed a cell apart. The minima and saddles are r²SCAN+rVV10's.", "the path's start": "Si11 8.69 8.00 15.65; Si12 11.02 8.00 15.01; Ge23 8.14 6.13 14.15; Ge24 11.86 5.91 14.10; Ge27 8.14 9.87 14.14; Ge28 11.86 10.09 14.10; Si145 11.56 7.83 18.03; C146 10.80 9.38 18.69; H147 10.72 9.30 19.78; H148 11.42 10.25 18.46; H149 9.81 9.53 18.28; H150 11.90 8.06 16.51; H151 12.93 7.57 18.53; H152 10.72 6.62 18.08", "the saddle": "Si11 8.74 8.01 15.52; Si12 11.09 8.00 15.06; Ge23 8.13 6.09 14.13; Ge24 11.86 5.90 14.10; Ge27 8.13 9.92 14.12; Ge28 11.86 10.10 14.10; Si145 10.37 7.82 17.82; C146 9.56 9.34 18.53; H147 9.80 9.40 19.59; H148 9.96 10.23 18.05; H149 8.48 9.32 18.38; H150 11.56 8.00 16.58; H151 11.65 7.66 18.58; H152 9.74 6.48 17.89", "the path's end": "Si11 8.83 8.00 15.32; Si12 11.24 8.01 15.29; Ge23 8.13 6.04 14.08; Ge24 11.85 5.96 14.13; Ge27 8.14 9.96 14.06; Ge28 11.85 10.04 14.12; Si145 7.82 8.08 17.43; C146 7.95 9.79 18.17; H147 7.51 9.81 19.17; H148 8.99 10.11 18.25; H149 7.41 10.51 17.56; H150 11.71 8.01 16.70; H151 8.45 7.05 18.31; H152 6.39 7.70 17.23"}, "run_times": ["relaxations with the learned potential PET-MAD and D3(BJ) (144 atoms): 96 s on 8 vCPUs (AMD EPYC).", "r²SCAN+rVV10 relaxation in our DFT code, with the learned potential PET-MAD choosing the steps, 5 runs (144 to 152 atoms): 170 to 340 s each on 16 vCPUs (AMD EPYC).", "r²SCAN+rVV10 single point in our DFT code, with a search for lower electronic states, 8 runs (144 to 152 atoms): 412 to 963 s each on 16 vCPUs (AMD EPYC, Intel Xeon).", "search for the step's paths with the learned potential PET-MAD and D3(BJ), 2 runs (152 to 166 atoms): 2,149 to 3,729 s each on 16 vCPUs (AMD EPYC).", "r²SCAN+rVV10 relaxation of a molecule in our DFT code, with the learned potential PET-MAD choosing the steps (8 atoms): 19 s on 8 vCPUs (AMD EPYC).", "r²SCAN+rVV10 single point of a molecule in our DFT code, with a search for lower electronic states (8 atoms): 18 s on 8 vCPUs (AMD EPYC).", "r²SCAN+rVV10 search for saddles and their ends in our DFT code, with the learned potential PET-MAD choosing the steps (152 atoms): 2,219 s on 16 vCPUs (AMD EPYC).", "rev-vdW-DF2 single point of a molecule in our DFT code, with a search for lower electronic states (8 atoms): 14 s on 8 vCPUs (AMD EPYC).", "RPBE single point of a molecule in our DFT code, with a search for lower electronic states (8 atoms): 9 s on 8 vCPUs (AMD EPYC).", "HSE06-D3(BJ) single point of a molecule in our DFT code, with a search for lower electronic states (8 atoms): 14 s on 8 vCPUs (AMD EPYC).", "rev-vdW-DF2 single point in our DFT code, with a search for lower electronic states (144 atoms): 136 s on 16 vCPUs (AMD EPYC).", "RPBE single point in our DFT code, with a search for lower electronic states (144 atoms): 188 s on 16 vCPUs (AMD EPYC).", "HSE06-D3(BJ) single point in our DFT code, with a search for lower electronic states (144 atoms): 37 s on one H200.", "rev-vdW-DF2 single points on 3 structures in our DFT code, with a search for lower electronic states (152 atoms): 538 s on 16 vCPUs (AMD EPYC).", "RPBE single points on 3 structures in our DFT code, with a search for lower electronic states (152 atoms): 473 s on 16 vCPUs (AMD EPYC).", "HSE06-D3(BJ) single points on 3 structures in our DFT code, with a search for lower electronic states (152 atoms): 108 s on one H200.", "r²SCAN+rVV10 force constants by finite differences in our DFT code, 4 runs (144 to 152 atoms): 899 to 9,440 s each on 16 vCPUs (AMD EPYC, Intel Xeon).", "r²SCAN+rVV10 force constants by finite differences in our DFT code (8 atoms): 98 s on 8 vCPUs (AMD EPYC)."]}